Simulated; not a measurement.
{"formula": "YZr2Cu", "space_group": "Immm", "property": "Bader charges", "method": {"name": "r²SCAN, with Bader's analysis of the density", "program": "our DFT code", "known_error": "In our tests on over 100 crystals, our DFT code's and VASP's mean charges of an element differed by 0.01 e in the median, and by about 0.3 e at most, in perchlorates, where our DFT code's match a calculation with all the electrons."}, "notes": ["A Bader charge is not an oxidation state: in a salt it's usually smaller, and in an alloy it also counts how the atoms share the space.", "Our own script averages the atoms' charges, and gives any maximum of the density on a bond between two like atoms of a non-metal or metalloid to those atoms.", "Electrons between the atoms, as in an electride, count as an atom's unless the density has a maximum there."], "structure": {"cell": {"a": 3.32, "b": 4.962, "c": 10.8}, "sites": [["Y", "2a", 0, 0, 0], ["Zr", "4j", 0.5, 0, 0.2898], ["Cu", "2c", 0.5, 0.5, 0]], "relaxed_in": "r²SCAN", "starting_structure": "a calculated one from the Alexandria database"}, "values": {"mean_charges_e": {"Y": 1.39, "Zr": 0.09, "Cu": -1.58}, "mean_basin_volumes_Å3": {"Y": 17.4, "Zr": 24.1, "Cu": 23.4}}, "ground_state": {"method": "r²SCAN", "program": "our DFT code", "energy_above_hull_meV_per_atom": 80, "magnetic_order": "none"}, "run_times": {"this_property": ["Our DFT code, r²SCAN single point with Bader charges (4 atoms, 2,560 k-points): 53 s on 4 vCPUs (Intel Xeon)."]}}